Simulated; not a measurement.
{"formula": "BaIr2Si2", "space_group": "I4/mmm", "property": "band gap", "method": {"name": "HSE06, without phonons or spin–orbit coupling", "program": "dft", "known_error": "In our tests HSE06 closed several narrow gaps, of up to 0.3 eV, and an optical one of 0.75 eV. A zero can also be false where the real crystal has a lower symmetry."}, "caution": "The crystal's structure or ground state is in some doubt; see the notes after the results.", "values": {"band_gap_eV": 0.0, "band_gap_with_spin_orbit_eV": null}, "structure": {"cell": {"a": 4.119, "c": 12.096}, "sites": [["Ba", "2a", 0, 0, 0], ["Ir", "4d", 0, 0.5, 0.25], ["Si", "4e", 0, 0, 0.3471]], "relaxed_in": "r²SCAN", "starting_structure": "a calculated one from the Open Quantum Materials Database"}, "ground_state": {"method": "r²SCAN", "program": "dft", "energy_above_hull_meV_per_atom": 57, "band_gap_eV": 0.0, "band_gap_with_spin_orbit_eV": 0.0, "magnetic_order": "none"}, "notes_on_the_results": {"notes": ["HSE06 with spin–orbit coupling wasn't run, since so plain a metal would have no gap with it either.", "The remaining notes are on the crystal's structure and ground state.", "The crystal lies 57 meV per atom above another structure of this formula, one from the Materials Project in space group P2_1/c."]}, "run_times": {"this_property": ["HSE06 single point with band energies (5 atoms, 147 k-points, bands at 4 k-points): 13 s on 16 vCPUs (Intel Xeon)."]}}